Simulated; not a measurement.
{"formula": "MnCrTi(PO4)3", "space_group": "R3c", "property": "infrared spectrum", "method": {"name": "r²SCAN+U (U = 1.7 eV on Mn, 1 eV on Cr and 1.4 eV on Ti), from the harmonic vibrations at Γ and the Born charges, with those charges from Berry phases, and with the electronic permittivity in HSE06", "program": "dft", "known_error": "In our tests of r²SCAN on 200 measured infrared and Raman lines of 41 crystals, half of the frequencies were within 1.6% and nine in ten within 7%, soft ones worst, but no intensity was compared with a measurement; none of those tests was on a magnet."}, "notes": ["In our tests HSE06's electronic permittivity was 5% below the measured one in MnO, and 7 to 25% below PBEsol+U's in four oxides.", "By symmetry, the optical modes are 17A1 + 35E, seen in both Raman and infrared spectra; and 18A2, seen in neither.", "Only a few kinds of bond are examined in naming a mode's motion, so it may also stretch others.", "The lines are at their harmonic, transverse frequencies. Stability away from Γ wasn't calculated. Intensities are areas, averaged over directions and for a mole of the formula as it's written. A relative one has the largest as 100, and is null where symmetry forbids the line. Brackets give the direction of the field that is absorbed. Only the main shares of the kinetic energy are given.", "The remaining notes are on the crystal's structure and ground state.", "In our tests on oxides, the gap in r²SCAN with a U missed measured ones by 0.5 eV on average, and was about as often too wide as too narrow.", "r²SCAN+U can choose the wrong magnetic order, or give one to a crystal that really has none."], "caution": "The crystal's structure or ground state is in some doubt; see the notes after the results.", "values": {"infrared_active_lines": 52, "strongest_line_cm-1": 927, "its_intensity_km_per_mol": 4413, "total_intensity_km_per_mol": 21293, "highest_polar_longitudinal_frequency_cm-1": 1281, "lines": [{"frequency_cm-1": 86, "symmetry": "A2", "relative_intensity": null, "raman_active": false, "kinetic_energy": "O 99%", "motion": "turns PO₄ groups"}, {"frequency_cm-1": 96, "symmetry": "E (⊥ c)", "relative_intensity": 0, "raman_active": true, "kinetic_energy": "O 80%", "motion": "turns PO₄ groups"}, {"frequency_cm-1": 104, "symmetry": "E (⊥ c)", "relative_intensity": 0, "raman_active": true, "kinetic_energy": "O 68%, Mn 19%"}, {"frequency_cm-1": 114, "symmetry": "E (⊥ c)", "relative_intensity": 0, "raman_active": true, "kinetic_energy": "Mn 70%, O 23%"}, {"frequency_cm-1": 123, "symmetry": "E (⊥ c)", "relative_intensity": 3, "raman_active": true, "kinetic_energy": "Mn 80%"}, {"frequency_cm-1": 134, "symmetry": "A2", "relative_intensity": null, "raman_active": false, "kinetic_energy": "O 58%, Mn 27%"}, {"frequency_cm-1": 141, "symmetry": "A1 (∥ c)", "relative_intensity": 0, "raman_active": true, "kinetic_energy": "O 99%", "motion": "turns PO₄ groups"}, {"frequency_cm-1": 161, "symmetry": "E (⊥ c)", "relative_intensity": 0, "raman_active": true, "kinetic_energy": "O 53%, Ti 19%, P 19%"}, {"frequency_cm-1": 181, "symmetry": "A1 (∥ c)", "relative_intensity": 0, "raman_active": true, "kinetic_energy": "O 69%, P 20%", "motion": "shifts PO₄ groups"}, {"frequency_cm-1": 181, "symmetry": "A2", "relative_intensity": null, "raman_active": false, "kinetic_energy": "O 66%, P 20%"}, {"frequency_cm-1": 181, "symmetry": "E (⊥ c)", "relative_intensity": 0, "raman_active": true, "kinetic_energy": "O 63%"}, {"frequency_cm-1": 187, "symmetry": "A1 (∥ c)", "relative_intensity": 0, "raman_active": true, "kinetic_energy": "O 59%, P 17%"}, {"frequency_cm-1": 203, "symmetry": "E (⊥ c)", "relative_intensity": 0, "raman_active": true, "kinetic_energy": "O 80%", "motion": "turns PO₄ groups"}, {"frequency_cm-1": 206, "symmetry": "A2", "relative_intensity": null, "raman_active": false, "kinetic_energy": "O 54%, Mn 37%"}, {"frequency_cm-1": 216, "symmetry": "E (⊥ c)", "relative_intensity": 2, "raman_active": true, "kinetic_energy": "O 55%, P 24%"}, {"frequency_cm-1": 221, "symmetry": "A1 (∥ c)", "relative_intensity": 9, "raman_active": true, "kinetic_energy": "Mn 51%, O 36%"}, {"frequency_cm-1": 236, "symmetry": "E (⊥ c)", "relative_intensity": 0, "raman_active": true, "kinetic_energy": "O 70%"}, {"frequency_cm-1": 241, "symmetry": "E (⊥ c)", "relative_intensity": 2, "raman_active": true, "kinetic_energy": "O 85%", "motion": "turns PO₄ groups"}, {"frequency_cm-1": 244, "symmetry": "A1 (∥ c)", "relative_intensity": 0, "raman_active": true, "kinetic_energy": "O 84%"}, {"frequency_cm-1": 252, "symmetry": "A2", "relative_intensity": null, "raman_active": false, "kinetic_energy": "O 76%, P 23%", "motion": "shifts PO₄ groups"}, {"frequency_cm-1": 265, "symmetry": "E (⊥ c)", "relative_intensity": 5, "raman_active": true, "kinetic_energy": "O 86%", "motion": "turns PO₄ groups"}, {"frequency_cm-1": 271, "symmetry": "E (⊥ c)", "relative_intensity": 0, "raman_active": true, "kinetic_energy": "O 74%, P 16%", "motion": "shifts PO₄ groups"}, {"frequency_cm-1": 271, "symmetry": "A2", "relative_intensity": null, "raman_active": false, "kinetic_energy": "O 58%, Mn 21%"}, {"frequency_cm-1": 282, "symmetry": "A1 (∥ c)", "relative_intensity": 0, "raman_active": true, "kinetic_energy": "O 58%, Mn 22%"}, {"frequency_cm-1": 285, "symmetry": "E (⊥ c)", "relative_intensity": 5, "raman_active": true, "kinetic_energy": "O 80%"}, {"frequency_cm-1": 299, "symmetry": "A2", "relative_intensity": null, "raman_active": false, "kinetic_energy": "Cr 35%, O 32%, Ti 30%"}, {"frequency_cm-1": 319, "symmetry": "A1 (∥ c)", "relative_intensity": 6, "raman_active": true, "kinetic_energy": "O 58%, Ti 32%"}, {"frequency_cm-1": 338, "symmetry": "E (⊥ c)", "relative_intensity": 25, "raman_active": true, "kinetic_energy": "O 69%, Ti 18%"}, {"frequency_cm-1": 345, "symmetry": "E (⊥ c)", "relative_intensity": 2, "raman_active": true, "kinetic_energy": "O 61%, Cr 23%"}, {"frequency_cm-1": 363, "symmetry": "E (⊥ c)", "relative_intensity": 25, "raman_active": true, "kinetic_energy": "O 68%, Cr 17%"}, {"frequency_cm-1": 375, "symmetry": "E (⊥ c)", "relative_intensity": 7, "raman_active": true, "kinetic_energy": "O 68%, Ti 25%"}, {"frequency_cm-1": 378, "symmetry": "A2", "relative_intensity": null, "raman_active": false, "kinetic_energy": "O 40%, Ti 23%, Cr 18%"}, {"frequency_cm-1": 380, "symmetry": "A1 (∥ c)", "relative_intensity": 35, "raman_active": true, "kinetic_energy": "O 52%, Cr 35%"}, {"frequency_cm-1": 390, "symmetry": "A2", "relative_intensity": null, "raman_active": false, "kinetic_energy": "O 70%"}, {"frequency_cm-1": 392, "symmetry": "E (⊥ c)", "relative_intensity": 24, "raman_active": true, "kinetic_energy": "O 67%, Cr 30%"}, {"frequency_cm-1": 433, "symmetry": "A2", "relative_intensity": null, "raman_active": false, "kinetic_energy": "O 93%", "motion": "bends PO₄ groups"}, {"frequency_cm-1": 435, "symmetry": "A1 (∥ c)", "relative_intensity": 0, "raman_active": true, "kinetic_energy": "O 95%", "motion": "bends PO₄ groups"}, {"frequency_cm-1": 442, "symmetry": "E (⊥ c)", "relative_intensity": 0, "raman_active": true, "kinetic_energy": "O 75%", "motion": "bends PO₄ groups"}, {"frequency_cm-1": 444, "symmetry": "E (⊥ c)", "relative_intensity": 0, "raman_active": true, "kinetic_energy": "O 94%", "motion": "bends PO₄ groups"}, {"frequency_cm-1": 458, "symmetry": "E (⊥ c)", "relative_intensity": 0, "raman_active": true, "kinetic_energy": "O 97%", "motion": "bends PO₄ groups"}, {"frequency_cm-1": 479, "symmetry": "A2", "relative_intensity": null, "raman_active": false, "kinetic_energy": "O 76%", "motion": "bends PO₄ groups"}, {"frequency_cm-1": 481, "symmetry": "A1 (∥ c)", "relative_intensity": 0, "raman_active": true, "kinetic_energy": "O 88%", "motion": "bends PO₄ groups"}, {"frequency_cm-1": 531, "symmetry": "E (⊥ c)", "relative_intensity": 0, "raman_active": true, "kinetic_energy": "O 62%, P 37%", "motion": "bends PO₄ groups"}, {"frequency_cm-1": 534, "symmetry": "E (⊥ c)", "relative_intensity": 0, "raman_active": true, "kinetic_energy": "O 60%, P 37%", "motion": "bends PO₄ groups"}, {"frequency_cm-1": 542, "symmetry": "A2", "relative_intensity": null, "raman_active": false, "kinetic_energy": "O 60%, P 39%", "motion": "bends PO₄ groups"}, {"frequency_cm-1": 544, "symmetry": "A1 (∥ c)", "relative_intensity": 0, "raman_active": true, "kinetic_energy": "O 51%, P 39%", "motion": "bends PO₄ groups"}, {"frequency_cm-1": 554, "symmetry": "E (⊥ c)", "relative_intensity": 0, "raman_active": true, "kinetic_energy": "O 54%, P 35%", "motion": "bends PO₄ groups"}, {"frequency_cm-1": 557, "symmetry": "A2", "relative_intensity": null, "raman_active": false, "kinetic_energy": "O 59%, P 39%", "motion": "bends PO₄ groups"}, {"frequency_cm-1": 564, "symmetry": "E (⊥ c)", "relative_intensity": 0, "raman_active": true, "kinetic_energy": "O 63%, P 28%", "motion": "bends PO₄ groups"}, {"frequency_cm-1": 579, "symmetry": "A1 (∥ c)", "relative_intensity": 2, "raman_active": true, "kinetic_energy": "O 57%, P 29%", "motion": "bends PO₄ groups"}, {"frequency_cm-1": 639, "symmetry": "A1 (∥ c)", "relative_intensity": 10, "raman_active": true, "kinetic_energy": "O 56%, P 40%", "motion": "bends PO₄ groups"}, {"frequency_cm-1": 661, "symmetry": "E (⊥ c)", "relative_intensity": 0, "raman_active": true, "kinetic_energy": "O 60%, P 31%", "motion": "bends PO₄ groups"}, {"frequency_cm-1": 675, "symmetry": "E (⊥ c)", "relative_intensity": 0, "raman_active": true, "kinetic_energy": "O 60%, P 30%", "motion": "bends PO₄ groups"}, {"frequency_cm-1": 702, "symmetry": "A2", "relative_intensity": null, "raman_active": false, "kinetic_energy": "O 66%, P 23%", "motion": "bends PO₄ groups"}, {"frequency_cm-1": 927, "symmetry": "E (⊥ c)", "relative_intensity": 100, "raman_active": true, "kinetic_energy": "O 59%, P 40%", "motion": "stretches P–O antisymmetrically"}, {"frequency_cm-1": 935, "symmetry": "E (⊥ c)", "relative_intensity": 0, "raman_active": true, "kinetic_energy": "O 65%, P 35%", "motion": "stretches P–O antisymmetrically"}, {"frequency_cm-1": 973, "symmetry": "A1 (∥ c)", "relative_intensity": 32, "raman_active": true, "kinetic_energy": "O 65%, P 34%", "motion": "stretches P–O antisymmetrically"}, {"frequency_cm-1": 989, "symmetry": "E (⊥ c)", "relative_intensity": 71, "raman_active": true, "kinetic_energy": "O 71%, P 29%", "motion": "stretches P–O antisymmetrically"}, {"frequency_cm-1": 1001, "symmetry": "E (⊥ c)", "relative_intensity": 4, "raman_active": true, "kinetic_energy": "O 64%, P 36%", "motion": "stretches P–O antisymmetrically"}, {"frequency_cm-1": 1016, "symmetry": "E (⊥ c)", "relative_intensity": 9, "raman_active": true, "kinetic_energy": "O 85%", "motion": "stretches P–O"}, {"frequency_cm-1": 1025, "symmetry": "E (⊥ c)", "relative_intensity": 17, "raman_active": true, "kinetic_energy": "O 84%", "motion": "stretches P–O"}, {"frequency_cm-1": 1025, "symmetry": "A2", "relative_intensity": null, "raman_active": false, "kinetic_energy": "O 86%", "motion": "stretches P–O"}, {"frequency_cm-1": 1053, "symmetry": "A1 (∥ c)", "relative_intensity": 5, "raman_active": true, "kinetic_energy": "O 89%", "motion": "stretches P–O"}, {"frequency_cm-1": 1081, "symmetry": "A2", "relative_intensity": null, "raman_active": false, "kinetic_energy": "O 71%, P 28%", "motion": "stretches P–O antisymmetrically"}, {"frequency_cm-1": 1090, "symmetry": "A1 (∥ c)", "relative_intensity": 0, "raman_active": true, "kinetic_energy": "O 72%, P 28%", "motion": "stretches P–O antisymmetrically"}, {"frequency_cm-1": 1146, "symmetry": "E (⊥ c)", "relative_intensity": 16, "raman_active": true, "kinetic_energy": "O 71%, P 29%", "motion": "stretches P–O antisymmetrically"}, {"frequency_cm-1": 1151, "symmetry": "E (⊥ c)", "relative_intensity": 16, "raman_active": true, "kinetic_energy": "O 70%, P 29%", "motion": "stretches P–O antisymmetrically"}, {"frequency_cm-1": 1156, "symmetry": "A2", "relative_intensity": null, "raman_active": false, "kinetic_energy": "O 70%, P 30%", "motion": "stretches P–O antisymmetrically"}, {"frequency_cm-1": 1208, "symmetry": "A1 (∥ c)", "relative_intensity": 41, "raman_active": true, "kinetic_energy": "O 68%, P 32%", "motion": "stretches P–O antisymmetrically"}, {"frequency_cm-1": 1245, "symmetry": "A2", "relative_intensity": null, "raman_active": false, "kinetic_energy": "O 66%, P 34%", "motion": "stretches P–O antisymmetrically"}]}, "structure": {"cell": {"a": 8.532, "c": 20.923}, "sites": [["Mn", "6a", 0, 0, 0.0009], ["Cr", "6a", 0, 0, 0.1414], ["Ti", "6a", 0, 0, 0.3543], ["P", "18b", 0.0002, 0.2917, 0.248], ["O", "18b", 0.0002, 0.1943, 0.1883], ["O", "18b", 0.0238, 0.1857, 0.9207], ["O", "18b", 0.1444, 0.4774, 0.9755], ["O", "18b", 0.1666, 0.4828, 0.2449]], "relaxed_in": "r²SCAN+U (U = 1.7 eV on Mn, 1 eV on Cr and 1.4 eV on Ti)", "starting_structure": "a calculated one from the Materials Project"}, "ground_state": {"method": "r²SCAN+U", "program": "dft", "energy_above_hull_meV_per_atom": 0, "magnetic_order": "ferrimagnetic", "kind_of_order_is_decided_in_this_method": false}, "notes_on_the_results": {"notes": ["The Born charges, as means over directions and each element's atoms, are 2.58 for Mn, 3.58 for Cr, 5.57 for Ti, 4.34 for P and −2.06 for O. A line's dipole needn't follow from the mean Born charges, since their principal values run from 2.22 to 3.28 for Mn, from 3.55 to 5.12 for P and from −4.55 to −1.01 for O.", "The remaining notes are on the crystal's structure and ground state.", "The magnetic order is undecided, since the lowest states are too close to rank with confidence.", "The gap depends on the order: in r²SCAN+U and on the same k-points, another state, with opposed spins and no net moment, has a gap that is 0.07 eV wider."]}, "run_times": {"this_property": ["r²SCAN+U finite-difference Γ-point phonons with their ground state (36 atoms, 50 k-points, spin-polarised): 17 min on 16 vCPUs (AMD EPYC).", "r²SCAN+U single point with Berry-phase polarisation, 37 runs (36 atoms, 4×4×4 k-mesh, spin-polarised): 24 to 75 s each on 16 vCPUs (AMD EPYC), summing to 36 min.", "HSE06 single point (36 atoms, 2×2×2 k-mesh, spin-polarised): 46 s on 16 vCPUs (AMD EPYC).", "HSE06 DFPT permittivity and Born charges with their ground state (36 atoms, 2×2×2 k-mesh, further k-points of its own for the field's response, spin-polarised): 6.0 min on 32 vCPUs (AMD EPYC).", "Together these used 18 vCPU-hours."]}}